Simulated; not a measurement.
{"formula": "CrRhSbO6", "space_group": "P4_2nm", "property": "orbital make-up of the electronic states", "method": {"name": "r²SCAN+U (U = 1 eV on Cr), with Löwdin's projections of the states", "program": "our DFT code", "known_error": "In our tests on eleven compounds of Cr to Ni, VASP's U, which acts on other orbitals than our DFT code's, gave the d states 1 to 9 points more of the valence edge, in one made the lowest empty state another band's, and moved the d states' centre up by up to 0.4 eV and the anion's p down by up to 0.6 in the five where those were compared, while another choice of orbitals often changes a share by 10 to 60% of itself."}, "notes": ["Our DFT code projects the states on free atoms' orbitals, made orthogonal by Löwdin's method, and our own script averages over energy, so counts and shares are approximate.", "A shell's centre is the mean energy of the middle 80% of its filled states, over all its element's atoms, and its marks are the means around their 10% and 90% points. Its count includes its share of the bonds, so a formally empty shell has one too.", "What a shell has below the lowest energy that is counted, as in the 2s bands of N, O and F, is left out, so its count can be short.", "Energies are from the valence-band top, and states are counted down to −12 eV, or −17 for Sb 5s. A shell may have gaps between its marks, so its centre is a mean and needn't be a level. Weight in a distant band can pull a mark far out, and the centre too.", "The U lowers the filled states of the shell that it acts on and raises the empty ones, so these figures depend on its size.", "The shares of the highest filled and the lowest empty state are means over any states that are degenerate with them. Those within 0.3 eV can differ, since a flatter band nearby can outweigh that state.", "The rest of the states lies in shells that aren't named, such as most elements' outer s, or in no orbital, as between the atoms. Most metals' empty p shells aren't projected on, so their neighbours' counts and shares take in part of that weight.", "These states are calculated without spin–orbit coupling, which would split Sb 5p.", "The remaining notes are on the crystal's structure and ground state.", "The magnetic orders were compared without spin–orbit coupling, which is strong on Rh, and can change which is lowest.", "r²SCAN+U can choose the wrong magnetic order, or give one to a crystal that really has none."], "caution": "The crystal's structure or ground state is in some doubt; see the notes after the results.", "values": {"filled_shells": {"Cr 3d": {"electrons_per_atom": 4.0, "centre_eV": -2.9, "lower_mark_eV": -6.1, "upper_mark_eV": -0.8}, "Rh 4d": {"electrons_per_atom": 7.0, "centre_eV": -3.32, "lower_mark_eV": -6.8, "upper_mark_eV": -0.7}, "Sb 5s": {"electrons_per_atom": 0.7, "centre_eV": -9.22, "lower_mark_eV": -9.9, "upper_mark_eV": -4.0}, "Sb 5p": {"electrons_per_atom": 1.0, "centre_eV": -6.15, "lower_mark_eV": -7.6, "upper_mark_eV": -2.8}, "O 2p": {"electrons_per_atom": 5.0, "centre_eV": -4.15, "lower_mark_eV": -7.1, "upper_mark_eV": -1.6}}, "shares_within_0.3_eV_of_the_valence_band_top_percent": {"O 2p": 44, "Rh 4d": 36, "Cr 3d": 17, "Sb 5p": 1, "the rest": 3}, "shares_within_0.3_eV_of_the_conduction_band_bottom_percent": {"Rh 4d": 44, "O 2p": 42, "Cr 3d": 10, "Sb 5p": 1, "the rest": 2}, "shares_of_the_highest_filled_state_percent": {"O 2p": 49, "Rh 4d": 36, "Cr 3d": 13, "the rest": 1}, "shares_of_the_lowest_empty_state_percent": {"Rh 4d": 47, "O 2p": 39, "Cr 3d": 10, "Sb 5p": 1, "the rest": 3}, "other_spins_edge_below_the_valence_band_top_eV": 0.43, "other_spins_edge_above_the_conduction_band_bottom_eV": 1.47, "top_and_bottom_have_opposite_spins": false}, "structure": {"cell": {"a": 4.557, "c": 9.227}, "sites": [["Cr", "2a", 0, 0, 0], ["Rh", "2a", 0, 0, 0.3339], ["Sb", "2a", 0, 0, 0.6668], ["O", "4c", 0.1927, 0.1927, 0.1641], ["O", "4c", 0.1962, 0.1962, 0.5011], ["O", "4c", 0.1945, 0.1945, 0.8354]], "relaxed_in": "r²SCAN+U (U = 1 eV on Cr)", "starting_structure": "a calculated one from the Alexandria database"}, "ground_state": {"method": "r²SCAN+U", "program": "our DFT code", "energy_above_hull_meV_per_atom": 24, "magnetic_order": "ferrimagnetic"}, "notes_on_the_results": {"notes": ["The remaining notes are on the crystal's structure and ground state.", "The electrons with a U may settle in several states, and this is the lowest that a search found in this cell.", "The crystal has moments on Rh, which has no U, and in our tests on such compounds so narrow a gap in r²SCAN+U was typically a seventh of HSE06's."]}, "run_times": {"this_property": ["Our DFT code, r²SCAN+U single point with density of states (18 atoms, 196 k-points, 864-point k-mesh for the density of states, spin-polarised): 60 s on 16 vCPUs (AMD EPYC)."]}}